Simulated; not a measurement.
{"formula": "Ca2Ge", "space_group": "Pnma", "property": "point defect", "of": {"defect": "Li on Ca's site", "site": ["Ca", "4c", 0.1531, 0.25, 0.5757]}, "method": {"name": "HSE06 supercell at one k-point, with the atoms held where r²SCAN left them after a search in PBEsol, and corrected for its size", "program": "VASP 6.6.1, with our DFT code for the band gap and the permittivities, and pydefect 0.10.1 for the correction", "known_error": "Only two deep acceptors' levels were checked, which were 0.06 and 0.13 eV deeper than measured."}, "notes": ["Charges from +1 to −1 were calculated, in a supercell of 48 atoms whose images lie 11.8 Å apart. There, at one mean-value k-point, away from Γ, VASP relaxed nine defect structures with PBEsol, and then, with r²SCAN, the best at each charge that the defect held. A relaxation stops, often at its first step in the second functional, once it is predicted to gain under 4 meV more in the first or 8 meV in the second, and that gain is counted. One that runs out of steps may have up to 50 meV left. The size correction (after Kumagai and Oba) uses a static permittivity of 23 to 27 by axis. Of two sites it is on the one that is lowest at a charge of −1, by 0.27 eV in PBEsol. Its other charges were started only there, and on another site its levels may differ.", "Only the nearest neighbours are listed, so longer bonds may be left out.", "A shallow level's depth isn't the hybrid's own, since the model takes its mass and permittivity from the study in r²SCAN."], "caution": "Some of these results are doubtful; see the notes after them.", "structure": {"cell": {"a": 7.654, "b": 4.832, "c": 9.015}, "sites": [["Ca", "4c", 0.0188, 0.25, 0.1768], ["Ca", "4c", 0.1531, 0.25, 0.5757], ["Ge", "4c", 0.2536, 0.25, 0.8966]], "relaxed_in": "r²SCAN", "starting_structure": "a calculated one from the Materials Project"}, "values": {"host_band_gap_eV": 0.74, "stable_charges": [0, -1], "transition_levels": [{"charges": "0/-1", "above_valence_band_eV": 0.0, "below_conduction_band_eV": 0.74, "kind": "shallow acceptor"}]}, "ground_state": {"method": "r²SCAN", "program": "our DFT code", "energy_above_hull_meV_per_atom": 0, "magnetic_order": "none"}, "notes_on_the_results": {"notes": ["VASP then ran HSE06 on two of the defect's structures and on the perfect cell, with the atoms held. Those are the states that were stable in r²SCAN or might become so, and the hybrid hasn't tested any other charge. The valence-band top is the perfect cell's highest level, moved by r²SCAN's step from its k-point to the true top, and the gap of 0.7 eV is HSE06's by our DFT code.", "As the Fermi level rises through the gap, the defect's charge goes from 0 to −1. (0/−1) is shallow: no deeper state of its hole was found, and a hydrogen-like model with a calculated band mass of 0.39 free-electron masses binds it by under 0.01 eV. No positive state was found to be stable in the gap.", "Counting from the valence-band top, the study from r²SCAN's energies, in the same gap, has (0/−1) shallow, under 0.01 eV from the valence-band top by a hydrogen-like model.", "At a charge of −1, it has 4 Ge at 2.93 to 3.05 Å and 8 Ca at 3.37 to 3.54 Å, where Ca had 4 Ge at 2.99 to 3.07 Å and 7 Ca at 3.54 to 3.63 Å.", "In HSE06 some of the charge is in a band at a charge of 0, so that state is left out.", "These further numbers aren't settled. A state at a charge of 0 isn't counted, since some of the charge is in a band. If it is counted, then by HSE06's own states, at 0 and −1, (0/−1) lies 0.13 eV above the valence-band top. The energy of so spread a hole depends on the cell. At its one k-point, the perfect crystal's highest filled level lies 0.12 eV below the valence-band top, and the hole gains up to 0.10 eV by exchange with itself.", "Another form of this crystal is 1 meV per atom lower, so this one may be unstable to a distortion that this supercell can't hold.", "The remaining notes are on the crystal's structure and ground state.", "At its size, the gap in r²SCAN is typically 20 to 40% too narrow, by our tests, and can be under half the real one."]}, "run_times": {"this_property": ["Our DFT code, r²SCAN single point (12 atoms, 45 k-points): 9 s on 4 vCPUs (AMD EPYC).", "Our DFT code, HSE06 single point with band energies (12 atoms, 54 k-points, bands at 3 k-points): 2.9 min on 16 vCPUs (AMD EPYC).", "Our DFT code, r²SCAN single point with band energies (12 atoms, 72 k-points, bands at 4 k-points): 10 s on 4 vCPUs (AMD EPYC).", "Our DFT code, r²SCAN DFPT Γ-point phonons, permittivity and Born charges with their ground state (12 atoms, 120 k-points, further k-points of its own for the field's response): 1.8 min on 16 vCPUs (AMD EPYC).", "pydefect, finite-size charge corrections, 9 runs: 2 s each on 4 vCPUs (AMD EPYC), summing to 18 s.", "Its runs, timed or not, include those on the perfect crystal, and the semilocal search for the defect's structures."]}}